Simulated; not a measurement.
{"material": "Ta(110) on K-ended KMgF₃(001) (cubic perovskite structure)", "family": "metal films on oxides and halides", "design": {"metal": "Ta(110)", "substrate": "KMgF3(001):K"}, "interface": "Ta(110) on K-ended KMgF₃(001) (cubic perovskite structure)", "metal_structure": "bcc", "model": "A clean film on a clean face, at 0 K. It is strained to a common cell with at least six of its atoms to a layer, and never to a smaller one or a multiple of that, even where the two lattices match, so it usually meets the face at many different sites. The work of adhesion is the work to part them, or twice the metal's surface energy if that is less. The contact angle follows from it by the Young–Dupré equation.", "method": "r²SCAN+rVV10 with PAW at 450 eV, in the DFT code. The learned potential PET-MAD searched for the face's reconstruction and the film's placing, and DFT relaxed the lowest that it found, with the ceramic's lower half held and the film's outer layers rigid. There is no dipole correction. Each material's crystal and surface energy, and an insulator's band edges, were calculated once beforehand, and aren't among this design's timed runs.", "check_against_measurements": {"summary": "The work of adhesion was compared with published wetting, mostly read at second hand (Harding 1970, Ogino 1973, Li 1992, Gladkikh 2015, and others). Nearly all is of liquid drops, whose works were divided by 0.78, the median ratio of the liquids' measured tensions to the calculated surface energies. On 46 pairs, changes were 0.73 J/m² off, against 0.84 for predicting none, but changes of substrate alone were no better than predicting none, and Fe, Co and Ni on silica came out about 1 J/m² too low. So the least change is supported only for a change of metal. A single contact angle, fitted to all pairs, does better, at 0.60. Pairs that reacted in the laboratory were left out, though some are allowed here, such as Ti on MgO. The angle was not scored, and the height and the barrier are unchecked. Three pairs that were found later, on Y₂O₃ and BaTiO₃, were missed by 0.4 to 0.6 J/m², and leave those figures nearly as they are. Only 16 of the listed crystals were compared, so the rest are unchecked, as are films of Sb, Bi and compounds.", "properties": {"work of adhesion": {"bar": "missed, with an error in a change of 0.73 J/m² where at most 0.45 was allowed, and 73% of signs right where 80% were needed", "least_change_taken_as_resolved": "0.8 J/m²"}}, "failed": {"a work of adhesion's change between two substrates": "an error in a change of 0.68 J/m², against a bar of 0.45 and 0.60 for predicting no change"}}, "warnings": ["This face's ending names its highest atoms, or an ionic crystal's highest cation, which needn't make up its whole outer plane."], "caution": "Some of these results are doubtful; see the notes after them.", "work_of_adhesion_J_per_m2": 0.29, "work_to_part_J_per_m2": 0.29, "work_to_part_before_sides_relax_J_per_m2": 1.12, "work_to_part_by_PET_MAD_J_per_m2": 0.23, "given_back_as_sides_relax_J_per_m2": {"film": 0.41, "ceramic": 0.42}, "contact_angle_degrees": 154, "metal_surface_energy_J_per_m2": 2.86, "ceramic_surface_energy_mean_of_both_faces_J_per_m2": 0.71, "first_layer_above_highest_ceramic_atom_angstrom": 2.53, "first_layer_to_nearest_ceramic_atom": {"Ta–K": {"least_angstrom": 3.21, "mean_angstrom": 3.54, "film_atoms": 10, "film_atoms_near_the_least": 5, "near_means_within_angstrom": 0.35}, "Ta–F": {"least_angstrom": 2.19, "mean_angstrom": 3.28, "film_atoms": 10, "film_atoms_near_the_least": 3, "near_means_within_angstrom": 0.35}, "Ta–Mg": {"least_angstrom": 4.53, "mean_angstrom": 5.28, "film_atoms": 10, "film_atoms_near_the_least": 3, "near_means_within_angstrom": 0.35}}, "in_the_top_angstrom_of_a_cell_of_the_bare_face": "1 F and 1 K", "area_angstrom2": 78.5, "film_principal_strains": [0.028, -0.0057], "angle_as_laid_between_film_shortest_in_plane_bond_and_face_shortest_repeat_degrees": 15.9, "k_mesh": [5, 2, 1], "electron_barrier_with_HSE06_edges_eV": 2.76, "ceramic_HSE06_gap_on_its_mesh_eV": 9.72, "barrier_range_over_the_middle_atoms_eV": 0.42, "barrier_definition": "The bulk's HSE06 conduction edge, lined up on the electrostatic potential at the slab's middle atoms, less the slab's r²SCAN+rVV10 Fermi level. The range is the span of those atoms' line-ups. That span is between single sites of a thin, relaxed slab, and isn't the mean's error. In 173 test designs the innermost atoms alone moved the mean by at most about 0.25 eV.", "bulk_HSE06_and_r2SCAN_edges_seconds_on_16_CPUs": 21, "crystals": ["KMgF₃ is indexed in Pm-3m, with a = 3.962 Å, as DFT relaxed it. It started from the Crystallography Open Database's entry 9006966, which PET-MAD relaxed first."], "structure_relaxed_by_PET_MAD": {"cell_angstrom": [[3.962, 3.962, 0.0], [-11.886, 7.924, 0.0], [0.0, 0.0, 31.414]], "elements": ["K", "K", "K", "K", "K", "F", "F", "F", "F", "F", "Mg", "Mg", "Mg", "Mg", "Mg", "F", "F", "F", "F", "F", "F", "F", "F", "F", "F", "K", "K", "K", "K", "K", "F", "F", "F", "F", "F", "Mg", "Mg", "Mg", "Mg", "Mg", "F", "F", "F", "F", "F", "F", "F", "F", "F", "F", "K", "K", "K", "K", "K", "F", "F", "F", "F", "F", "Mg", "Mg", "Mg", "Mg", "Mg", "F", "F", "F", "F", "F", "F", "F", "F", "F", "F", "Ta", "Ta", "Ta", "Ta", "Ta", "Ta", "Ta", "Ta", "Ta", "Ta", "Ta", "Ta", "Ta", "Ta", "Ta", "Ta", "Ta", "Ta", "Ta", "Ta", "Ta", "Ta", "Ta", "Ta", "Ta", "Ta", "Ta", "Ta", "Ta", "Ta", "Ta", "Ta", "Ta", "Ta", "Ta", "Ta", "Ta", "Ta", "Ta", "Ta"], "positions_angstrom": [[-7.821, 7.82, 15.595], [-4.163, 4.12, 15.678], [-4.084, 8.018, 15.588], [-11.619, 7.768, 15.684], [0.002, 3.944, 15.804], [-5.977, 5.962, 15.418], [-2.605, 2.26, 16.6], [-2.005, 5.411, 16.582], [-5.894, 9.895, 15.407], [2.507, 2.013, 16.543], [-5.944, 5.937, 13.511], [-1.989, 1.98, 13.519], [-1.965, 5.902, 13.44], [-5.934, 9.906, 13.498], [1.982, 2.019, 13.452], [-7.919, 5.934, 13.412], [0.005, 5.901, 13.754], [-3.894, 5.891, 13.593], [-7.976, 9.975, 13.565], [-0.005, 2.0, 13.838], [-5.939, 7.923, 13.429], [-1.959, 3.932, 13.749], [-1.956, 7.832, 13.603], [-9.924, 8.012, 13.581], [1.969, 3.984, 13.823], [-7.893, 7.898, 11.48], [-3.993, 3.984, 11.449], [-3.985, 7.945, 11.474], [0.039, -0.028, 11.444], [-0.003, 3.964, 11.419], [-5.885, 5.884, 11.539], [-1.968, 1.964, 11.597], [-1.916, 5.869, 11.534], [-5.992, 9.961, 11.532], [1.898, 2.068, 11.547], [-5.943, 5.943, 9.528], [-1.981, 1.981, 9.528], [-1.981, 5.943, 9.528], [-5.943, 9.905, 9.528], [1.981, 1.981, 9.528], [-7.924, 5.943, 9.528], [0.0, 5.943, 9.528], [-3.962, 5.943, 9.528], [-7.924, 9.905, 9.528], [0.0, 1.981, 9.528], [-5.943, 7.924, 9.528], [-1.981, 3.962, 9.528], [-5.943, 3.962, 9.528], [-9.905, 7.924, 9.528], [1.981, 3.962, 9.528], [-7.924, 7.924, 7.5], [-3.962, 3.962, 7.5], [-3.962, 7.924, 7.5], [0.0, 0.0, 7.5], [0.0, 3.962, 7.5], [-5.943, 5.943, 7.549], [-1.981, 1.981, 7.549], [-1.981, 5.943, 7.549], [-5.943, 9.905, 7.549], [-9.905, 9.905, 7.549], [-5.943, 5.943, 5.614], [-1.981, 1.981, 5.614], [-1.981, 5.943, 5.614], [-5.943, 9.905, 5.614], [-9.905, 9.905, 5.614], [-7.924, 5.943, 5.5], [0.0, 5.943, 5.5], [-3.962, 5.943, 5.5], [-7.924, 9.905, 5.5], [0.0, 1.981, 5.5], [-5.943, 7.924, 5.5], [-1.981, 3.962, 5.5], [-5.943, 3.962, 5.5], [-9.905, 7.924, 5.5], [1.981, 3.962, 5.5], [-8.332, 12.679, 19.108], [-5.304, 13.899, 18.609], [-10.594, 14.32, 18.647], [-7.607, 15.54, 19.167], [-13.023, 15.889, 19.121], [-9.99, 17.152, 18.639], [-15.431, 17.509, 19.055], [-12.328, 18.703, 19.096], [-17.813, 19.075, 19.059], [-14.749, 20.3, 19.098], [-6.759, 13.351, 21.214], [-7.59, 10.558, 21.188], [-9.163, 14.903, 21.223], [-9.936, 12.158, 21.236], [-11.476, 16.514, 21.206], [-12.291, 13.736, 21.146], [-13.888, 18.083, 21.239], [-14.668, 15.312, 21.232], [-16.286, 19.676, 21.234], [-17.054, 16.915, 21.232], [-8.346, 12.745, 23.583], [-5.177, 13.934, 23.583], [-10.724, 14.33, 23.583], [-7.554, 15.519, 23.583], [-13.101, 15.915, 23.583], [-9.931, 17.104, 23.583], [-15.478, 17.5, 23.583], [-12.308, 18.688, 23.583], [-17.855, 19.085, 23.583], [-14.686, 20.273, 23.583], [-6.762, 13.34, 25.914], [-7.554, 10.566, 25.914], [-9.139, 14.924, 25.914], [-9.931, 12.151, 25.914], [-11.516, 16.509, 25.914], [-12.308, 13.736, 25.914], [-13.893, 18.094, 25.914], [-14.686, 15.321, 25.914], [-16.271, 19.679, 25.914], [-17.063, 16.906, 25.914]]}, "structure_relaxed_by_DFT": {"cell_angstrom": [[3.962, 3.962, 0.0], [-11.886, 7.924, 0.0], [0.0, 0.0, 31.414]], "elements": ["K", "K", "K", "K", "K", "F", "F", "F", "F", "F", "Mg", "Mg", "Mg", "Mg", "Mg", "F", "F", "F", "F", "F", "F", "F", "F", "F", "F", "K", "K", "K", "K", "K", "F", "F", "F", "F", "F", "Mg", "Mg", "Mg", "Mg", "Mg", "F", "F", "F", "F", "F", "F", "F", "F", "F", "F", "K", "K", "K", "K", "K", "F", "F", "F", "F", "F", "Mg", "Mg", "Mg", "Mg", "Mg", "F", "F", "F", "F", "F", "F", "F", "F", "F", "F", "Ta", "Ta", "Ta", "Ta", "Ta", "Ta", "Ta", "Ta", "Ta", "Ta", "Ta", "Ta", "Ta", "Ta", "Ta", "Ta", "Ta", "Ta", "Ta", "Ta", "Ta", "Ta", "Ta", "Ta", "Ta", "Ta", "Ta", "Ta", "Ta", "Ta", "Ta", "Ta", "Ta", "Ta", "Ta", "Ta", "Ta", "Ta", "Ta", "Ta"], "positions_angstrom": [[-7.82, 7.841, 15.375], [-4.217, 4.074, 15.444], [-4.102, 8.002, 15.396], [-11.675, 7.816, 15.482], [0.016, 3.938, 15.532], [-6.032, 5.952, 15.311], [-2.307, 2.25, 15.939], [-2.033, 5.559, 15.996], [-5.903, 9.908, 15.313], [2.34, 1.988, 16.016], [-5.969, 5.932, 13.428], [-2.016, 1.996, 13.651], [-2.005, 5.891, 13.502], [-5.941, 9.915, 13.426], [1.999, 2.012, 13.532], [-7.936, 5.942, 13.295], [-0.034, 5.912, 13.638], [-3.948, 5.892, 13.491], [-7.952, 9.957, 13.455], [-0.0, 1.991, 13.752], [-5.95, 7.923, 13.323], [-1.985, 3.94, 13.589], [-2.016, 7.842, 13.495], [-9.905, 7.994, 13.48], [1.981, 3.983, 13.735], [-7.928, 7.934, 11.475], [-3.972, 3.943, 11.499], [-3.967, 7.911, 11.476], [0.0, 0.016, 11.503], [-0.012, 3.964, 11.515], [-5.891, 5.878, 11.479], [-1.974, 1.955, 11.616], [-1.945, 5.885, 11.529], [-5.999, 9.966, 11.474], [1.908, 2.064, 11.554], [-5.943, 5.943, 9.528], [-1.981, 1.981, 9.528], [-1.981, 5.943, 9.528], [-5.943, 9.905, 9.528], [1.981, 1.981, 9.528], [-7.924, 5.943, 9.528], [0.0, 5.943, 9.528], [-3.962, 5.943, 9.528], [-7.924, 9.905, 9.528], [0.0, 1.981, 9.528], [-5.943, 7.924, 9.528], [-1.981, 3.962, 9.528], [-5.943, 3.962, 9.528], [-9.905, 7.924, 9.528], [1.981, 3.962, 9.528], [-7.924, 7.924, 7.5], [-3.962, 3.962, 7.5], [-3.962, 7.924, 7.5], [0.0, 0.0, 7.5], [0.0, 3.962, 7.5], [-5.943, 5.943, 7.549], [-1.981, 1.981, 7.549], [-1.981, 5.943, 7.549], [-5.943, 9.905, 7.549], [-9.905, 9.905, 7.549], [-5.943, 5.943, 5.614], [-1.981, 1.981, 5.614], [-1.981, 5.943, 5.614], [-5.943, 9.905, 5.614], [-9.905, 9.905, 5.614], [-7.924, 5.943, 5.5], [0.0, 5.943, 5.5], [-3.962, 5.943, 5.5], [-7.924, 9.905, 5.5], [0.0, 1.981, 5.5], [-5.943, 7.924, 5.5], [-1.981, 3.962, 5.5], [-5.943, 3.962, 5.5], [-9.905, 7.924, 5.5], [1.981, 3.962, 5.5], [-8.214, 12.656, 18.716], [-5.391, 13.846, 18.219], [-10.42, 14.353, 18.135], [-7.629, 15.634, 18.723], [-12.829, 15.835, 18.725], [-9.98, 17.174, 18.165], [-15.251, 17.478, 18.684], [-12.33, 18.735, 18.713], [-17.694, 19.017, 18.643], [-14.773, 20.331, 18.723], [-6.72, 13.374, 20.833], [-7.544, 10.575, 20.769], [-9.092, 14.925, 20.831], [-9.889, 12.176, 20.823], [-11.396, 16.516, 20.844], [-12.223, 13.748, 20.72], [-13.816, 18.091, 20.873], [-14.607, 15.302, 20.835], [-16.252, 19.695, 20.863], [-16.986, 16.922, 20.838], [-8.288, 12.755, 23.118], [-5.118, 13.944, 23.118], [-10.665, 14.34, 23.118], [-7.495, 15.529, 23.118], [-13.042, 15.925, 23.118], [-9.872, 17.114, 23.118], [-15.419, 17.51, 23.118], [-12.25, 18.698, 23.118], [-17.797, 19.094, 23.118], [-14.627, 20.283, 23.118], [-6.703, 13.349, 25.448], [-7.495, 10.576, 25.448], [-9.08, 14.934, 25.448], [-9.872, 12.161, 25.448], [-11.457, 16.519, 25.448], [-12.25, 13.746, 25.448], [-13.834, 18.104, 25.448], [-14.627, 15.33, 25.448], [-16.212, 19.689, 25.448], [-17.004, 16.915, 25.448]]}, "notes_on_the_results": {"warnings": ["The ceramic's top, from which the height is taken, is at its highest F, and 0.54 Å above the bare face's. Of the atoms in its outer 1 Å, 3 of 5 F have risen by 0.46 to 0.55 Å, 1 of 5 K has risen by 0.13 Å and 2 of 5 F have sunk by 0.16 Å. The rest have kept their heights within 0.1 Å."]}, "run_times": ["search of a film's placings with PET-MAD (115 atoms): 131 s on 16 vCPUs (AMD EPYC).", "r²SCAN+rVV10 relaxation of a slab, 5 runs (40 to 115 atoms): 50 to 582 s each on 16 vCPUs (AMD EPYC).", "r²SCAN+rVV10 levels of a slab (115 atoms): 66 s on 16 vCPUs (AMD EPYC)."]}